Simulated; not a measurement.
{"formula": "CeCuSi", "space_group": "P6_3/mmc", "property": "optical response and colour of a metal", "method": {"name": "r²SCAN", "program": "dft", "known_error": "In our tests on 21 metals, its reflectance near 633 nm missed the measured one by 4 percentage points in the median, but by 19 to 28 in copper, TiN and AuAl₂, and in an earlier test by 38 in VN."}, "notes": ["The spectrum is that of independent particles, without local fields or spin–orbit coupling. The free electrons' damping isn't calculated, but taken as 0.1 eV. The transitions between bands are smeared by 0.1 eV, and their lifetimes, which would smooth peaks and dips, are left out.", "A reflectance is a flat surface's at normal incidence, and the colour is that of its mirror reflection in daylight. They and ε are means over polarisations. The film is free-standing and has that mean ε, and the sunlight is AM1.5G. The sphere is far smaller than the wavelength, and a value for a range is a mean over photon energy. The dip is the lowest clear local minimum from 390 to 750 nm, and its place is only rough.", "r²SCAN puts the filled d bands of Cu too high, so any transitions from them begin too low, in a true metal by some tenths of an eV. These are the figures of the magnetic order that is given, and can change much with that order. The plasma energy and colour can be far off if the moments are false. Correlation, which makes the electrons of a narrow f band heavier, is left out, so the real plasma energies are probably lower. r²SCAN misplaces the f levels of Ce, so the transitions from or to them are unreliable.", "The lowest plasmon is taken as the first energy at which ε₁ rises through zero with an ε₂ under 2, or under 5 if that zero is sharp. The strongest peak of energy loss can lie far higher. Over 8 eV ε₁ often grazes zero, so the plasmon can be many eV wide, and another zero could have counted. Its energy hasn't been tested against measurement.", "The remaining notes are on the crystal's structure and ground state.", "r²SCAN leaves the 4f electron of trivalent Ce at the Fermi level, which can make an insulator a metal. A partly filled 4f shell has several states in r²SCAN, and a calculation can end in one that is up to 0.1 eV per atom above the lowest.", "r²SCAN can give a metal moments that are too large, or that the real one lacks, and can choose the wrong order."], "caution": "The crystal's structure or ground state is in some doubt; see the notes after the results.", "values": {"unscreened_plasma_energy_of_free_electrons_eV": 1.87, "least_unscreened_plasma_energy_over_polarisations_eV": 0.94, "polarisation_of_plasmon_and_onset": "across c", "lowest_plasmon_eV": 13.86, "interband_onset_eV": null, "reflectance_percent": {"450 nm": 37, "550 nm": 47, "633 nm": 49, "650 nm": 50}, "permittivity_at_633_nm": {"ε1": 0.72, "ε2": 16}, "dip_in_reflectance": {"wavelength_nm": 420, "reflectance_percent": 33}, "interband_ε2": {"0.5 eV": 15, "0.75 eV": 23, "1 eV": 32, "1.25 eV": 31, "1.5 eV": 22, "2 eV": 16, "3 eV": 8.3, "5 eV": 11}, "colour_CIELAB": {"L*": 74, "a*": -1, "b*": 10, "C*": 10}, "sunlight_absorbed_by_an_opaque_piece_percent": 50, "daylight_through_a_10_nm_film_percent": 33, "width_of_hyperbolic_range_eV": 0.0, "absorption_of_a_small_sphere_in_water_um2_per_um3": {"400 to 700 nm": 19, "700 to 1350 nm": 5.1}, "mean_interband_ε2_from_800_to_2500_nm": 25}, "structure": {"cell": {"a": 4.167, "c": 8.175}, "sites": [["Ce", "2a", 0, 0, 0], ["Cu", "2c", "1/3", "2/3", 0.25], ["Si", "2d", "1/3", "2/3", 0.75]], "relaxed_in": "r²SCAN", "starting_structure": "a measured one from the Crystallography Open Database"}, "ground_state": {"method": "r²SCAN", "program": "dft", "energy_above_hull_meV_per_atom": 0, "magnetic_order": "ferromagnetic", "kind_of_order_is_decided_in_this_method": false}, "notes_on_the_results": {"notes": ["The free electrons' plasma energy is 1.87 eV (2.2 across c and 0.9 along c). The plasmon is given for light polarised across c, where the crystal conducts best. That polarisation's ε₁ first rises through zero at 0.48 eV, but with an ε₂ of 20 that is too damped to count as a plasmon. The lowest zero that is sharp, or has little loss, is the plasmon at 13.86 eV.", "Up to 8 eV, the mean ε₂ of the transitions between bands has local peaks of 32 at 1.1 eV, 11 at 3.4 eV and 11 at 5.0 eV. For light polarised across c, the ε₂ of the transitions between bands is already over 1 at 0.3 eV, the lowest energy that is looked at, so no onset is given. A clear window, in which it stays under 1 just above the plasmon, is looked for only where the plasmon lies under 5 eV.", "At 633 nm, by axis, ε is −0.22 + 16i across c and 2.6 + 16i along c. Depending on the polarisation, it reflects 50% across c and 47% along c, a contrast of 3 points.", "Between 0.5 and 5 eV, a small sphere of it in water absorbs with its most prominent peak at 2.76 eV, where its cross-section for each volume is 26 μm² per μm³ and ε is 0.16 + 8.4i for the polarisation that absorbs most. By 5 eV that cross-section has risen further, to 43. The sphere's plasmon needs ε₁ near −3.5 and a small ε₂.", "From 2.11 eV to 2.73 eV, ε₁ is negative for one polarisation and positive for another, and that is the widest of several such stretches. But to count as hyperbolic it has to be larger in size than ε₂ in both, and no such range is 0.05 eV wide. Within that stretch it comes nearest at 2.28 eV, where ε is −1.2 + 13i across c and 2.3 + 12i along c.", "The remaining notes are on the crystal's structure and ground state.", "Learned potentials relaxed some other structures of this formula and put them higher, and DFT didn't calculate them, so one may still be lower.", "The magnetic order is undecided, since the lowest states are too close to rank with confidence."]}, "run_times": {"this_property": ["r²SCAN single point with independent-particle optics (6 atoms, 864 k-points, 60 empty bands, spin-polarised): 14 min on 4 vCPUs (AMD EPYC)."]}}